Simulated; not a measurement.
{"formula": "Ga2Po5", "space_group": "I4/m", "property": "refractive index and optical absorption", "method": {"name": "r²SCAN with spin–orbit coupling, by independent particles, with the shift that would give HSE06's gap without the coupling, and without excitons, local fields or phonons", "program": "dft", "known_error": "In our tests it missed 15 measured gaps of compounds of Tl, Pb or Bi by 0.4 eV on average, mostly too low, and eight refractive indices were 4% too high."}, "notes": ["Each transition is smeared by 0.1 eV, which limits how well an onset is placed.", "The remaining notes are on the crystal's structure and ground state.", "Nearly all the compounds of Po from which the hull is built are copies of like elements' compounds, so a missing competing phase is likelier than usual.", "The ground state's two gaps alone don't show whether spin–orbit coupling has inverted the bands.", "Without spin–orbit coupling, the gap in r²SCAN+rVV10 of a compound of Pb, Bi or Po can be far wider than the real one, as it is in PbTe and Bi₂Te₃.", "With spin–orbit coupling a gap in r²SCAN+rVV10 is usually too narrow, unless the bands are inverted, so it needn't be nearer the real one than the gap without."], "structure": {"cell": {"a": 8.229, "c": 7.032}, "sites": [["Ga", "4d", 0, 0.5, 0.25], ["Po", "2a", 0, 0, 0], ["Po", "8h", 0.1958, 0.3343, 0]], "relaxed_in": "r²SCAN+rVV10", "starting_structure": "a guess, made by putting other elements into another crystal's structure, with its cell estimated from like compounds, by learned potentials and a fit to DFT's volumes"}, "values": {"refractive_index_at_long_wavelengths": 4.61, "electronic_permittivity": 21.3, "refractive_index_at_589_nm": 3.5, "refractive_index_at_589_nm_by_polarisation": {"across c": 3.29, "along c": 4.0}, "birefringence_at_long_wavelengths": 0.935, "birefringence_at_589_nm": 0.707, "abbe_number": null, "onset_of_direct_absorption_at_1_per_μm_eV": 0.7, "onset_above_band_gap_eV": 0.08, "onset_of_direct_absorption_at_10_per_μm_eV": 0.99, "direct_absorption_at_589_nm_per_μm": 59, "efficiency_of_an_ideal_solar_cell_0.5_μm_thick_by_direct_absorption_percent": 18.8}, "ground_state": {"method": "r²SCAN+rVV10", "program": "dft", "energy_above_hull_meV_per_atom": 0, "magnetic_order": "none"}, "notes_on_the_results": {"notes": ["Every transition is moved up by 0.23 eV, which without the coupling would make the least direct gap 1.01 eV, as in HSE06. The coupling narrows r²SCAN's least direct gap by 0.32 eV, to 0.46 eV, which the shift makes 0.69 eV. It narrows r²SCAN's band gap by 0.40 eV, and the same change turns the 1.01 eV in HSE06 into 0.61 eV.", "The polarisations' onsets lie close together: their spread, from where one reaches 1 per μm to where all do, is 0.06 eV.", "Up to 8 eV, the mean ε₂, smoothed by 0.1 eV, has a peak of 23 at 1.7 eV.", "Light of 589 nm lies above the direct gap, so the index there is the real part of a complex one, which we haven't tested and which can change fast with the wavelength. The mean index doesn't rise from 656 nm to 486, where it is 4.39 and 3.30, so it has no Abbe number.", "Sunlight (AM1.5G) offers 61.8 mA/cm² above the band gap of 0.61 eV, of which a film 500 nm thick on a mirror, with no reflection at its front, absorbs 59.8 by direct transitions. With only the radiative loss of a perfect absorber with that gap, a film's efficiency would be 18.8%.", "Without the coupling, by the same functional and shift, absorption would reach 1 per μm at 1.06 eV, which is 0.05 eV above its band gap of 1.01 eV; the spread between polarisations would be 0.39 eV; at 589 nm the absorption would be 62 per μm and the index 5.47; a film's efficiency would be 29.9%."]}, "run_times": {"this_property": ["r²SCAN single point, 2 runs (7 atoms): 6 s (45 k-points) and 28 s (192 k-points) on 4 vCPUs (Intel Xeon).", "r²SCAN single point with band energies, 3 runs (7 atoms, 96 k-points): from 23 s (bands at 15 k-points) to 39 s (bands at 90 k-points) on 4 vCPUs (Intel Xeon), summing to 87 s.", "HSE06 single point with band energies (7 atoms, 4×4×4 k-mesh, bands at 5 k-points): 28 s on 16 vCPUs (AMD EPYC).", "r²SCAN+SOC single point with band energies (7 atoms, 4×4×4 k-mesh, with a search for the band edges over many further k-points): 2.4 min on 16 vCPUs (AMD EPYC).", "r²SCAN+SOC ground state and band symmetries (7 atoms, 4×4×4 k-mesh): 21 s on 16 vCPUs (AMD EPYC).", "r²SCAN+SOC single point with independent-particle optics (7 atoms, 108 k-points, 2,916-point k-mesh for the optics, 84 empty bands): 31 min on 16 vCPUs (AMD EPYC).", "r²SCAN single point with independent-particle optics (7 atoms, 108 k-points, 2,916-point k-mesh for the optics, 42 empty bands): 69 s on 16 vCPUs (AMD EPYC).", "r²SCAN single point with independent-particle optics (7 atoms, 144 k-points, 42 empty bands, k·p interpolation between the k-points): 12 min on 4 vCPUs (Intel Xeon).", "Together these used 10 vCPU-hours."]}}